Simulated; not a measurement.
{"formula": "CsYHgSe3", "space_group": "Cmcm", "property": "relaxed structure and ground state", "method": {"name": "r²SCANh", "program": "dft", "in_general": "The crystal is relaxed with density functional theory in a plane-wave PAW code, using r²SCANh, a hybrid of r²SCAN with a tenth of exact exchange, with spin. DFT starts from a learned potential's guess (PET-MAD or PET-OMat) where that lies near the starting structure, and from the starting structure too where the guess goes far. A few collinear magnetic orders are tried wherever a moment survives, and the relaxation keeps the starting symmetry unless such an order lowers it. All this is at 0 K, for perfectly ordered crystals, without zero-point energy, spin–orbit coupling, a Hubbard U or long-range dispersion forces. Here r²SCAN relaxes each crystal first and searches its magnetic orders. r²SCANh then relaxes it again on a coarser k-mesh, and its energy is corrected to the usual mesh by the change that r²SCAN shows between the two. That leaves an error of about 2 meV per atom in an insulator, and up to 20 in a metal. Where both functionals give a crystal no moments and a gap of over 0.15 eV, and r²SCAN shows that the coarser mesh displaces its structure, that is corrected in the same way."}, "values": {"volume_Å3_per_atom": 31.85, "density_g_per_cm3": 5.73, "formation_energy_eV_per_atom": -1.5, "band_gap_eV": 2.42, "least_direct_gap_eV": 2.42, "magnetic_order": "none"}, "structure": {"cell": {"a": 4.268, "b": 16.116, "c": 11.112}, "sites": [["Cs", "4c", 0, 0.2569, 0.25], ["Y", "4a", 0, 0, 0], ["Hg", "4c", 0, 0.5475, 0.25], ["Se", "4c", 0, 0.9412, 0.25], ["Se", "8f", 0, 0.3807, 0.5415]], "relaxed_in": "r²SCANh", "starting_structure": "a measured one from the Crystallography Open Database", "before_relaxation": {"space_group": "Cmcm", "cell": {"a": 4.223, "b": 15.839, "c": 10.997}, "sites": [["Cs", "4c", 0, 0.2563, 0.25], ["Y", "4a", 0, 0, 0], ["Hg", "4c", 0, 0.5472, 0.25], ["Se", "4c", 0, 0.9399, 0.25], ["Se", "8f", 0, 0.3784, 0.5416]]}}, "measured": ["Measured at 153 K: a = 4.223 Å, b = 15.839 Å and c = 10.997 Å (Mitchell et al., Inorganic Chemistry, 2003; COD 4313795). The relaxed volume is 3.9% larger. In the measured cell, the relaxed fractional coordinates put every atom within 0.04 Å of its measured place."], "notes_on_the_results": {"notes": ["Relaxed CsYHgSe₃: space group Cmcm, 12 atoms in the primitive cell, 31.85 Å³ per atom, 5.73 g/cm³", "Neighbours: Cs has 8 Se (2 at 3.66, 2 at 3.81 and 4 at 3.85 Å). Y has 6 Se (4 at 2.91 and 2 at 2.94 Å) [YSe₆ octahedron, angles 86 to 94°]. Hg has 4 Se (2 at 2.59 and 2 at 2.74 Å) [HgSe₄ tetrahedron, angles 102 to 127°]. Se1 has 2 Hg at 2.74 Å, 2 Y at 2.94 Å and 2 Cs at 3.66 Å. Se2 has 1 Hg at 2.59 Å, 2 Y at 2.91 Å and 3 Cs (1 at 3.81 and 2 at 3.85 Å). The shortest Y–Hg distance is 3.59 Å and Cs–Hg 3.99 Å.", "Formation energy: −1.500 eV per atom, from bcc Cs (space group Im-3m), hcp Y (space group P6_3/mmc, ferromagnetic in the lowest state that our search found in r²SCANh, unlike the real metal; the moments lower it by about 75 meV per atom), bcc Hg (space group Im-3m; r²SCANh puts this form 12 meV per atom lower than α-Hg) and trigonal Se (space group P3_121).", "Magnetism: no moments.", "r²SCAN had relaxed the crystal to 31.94 Å³ per atom.", "Band gap (r²SCANh): 2.42 eV, direct, at Γ. On this structure r²SCAN's gap is 1.88 eV, and direct."]}, "run_times": {"this_calculation": ["r²SCAN single point, 4 runs (12 atoms): from 8 s (20 k-points) to 16 s (120 k-points) on 4 vCPUs (AMD EPYC), summing to 50 s.", "r²SCAN relaxation (12 atoms, 24 k-points, 5 steps): 13 s on 4 vCPUs (AMD EPYC).", "r²SCANh relaxation (12 atoms, 20 k-points, 4 steps): 41 s on 16 vCPUs (AMD EPYC).", "r²SCAN single point with band energies (12 atoms, 24 k-points, bands at 49 k-points): 7 s on 16 vCPUs (AMD EPYC).", "r²SCAN single point with band energies (12 atoms, 24 k-points, bands at 4 k-points): 8 s on 4 vCPUs (AMD EPYC).", "r²SCANh single point (12 atoms, 24 k-points): 25 s on 16 vCPUs (Intel Xeon).", "Together these used 24 vCPU-minutes."]}}